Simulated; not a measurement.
{"material": "amorphous SiO₂/largely crystalline HfO₂ with an oxide layer of 75% V and 25% Ti", "family": "dipole layers between amorphous silica and largely crystalline hafnia", "design": {"dopant": "V", "codopant": "Ti", "share": 25}, "added_cations_1e14_per_cm2": {"Ti": 1.81, "V": 5.44}, "method": "Learned potentials made this structure. NEP89 quenched the two films, and PET-MAD relaxed them, and then, with every mass set to 25 u, melted the middle of the stack at 5000 K, held it at 3200 K for 4.5 ps, cooled it to 1400 K in 9 ps and then to 100 K, and relaxed it. r²SCAN at 500 eV (PAW, Γ point, dipole correction) then relaxed it for up to 12 steps, towards 0.12 eV/Å. Atoms tagged 0 stayed where the potentials put them, and those tagged 2 moved as one body. The undoped stacks' and crystalline oxides' values were calculated beforehand in the DFT code, with the same PAW files. A threshold shift is the vacuum step of a blank, which is the same stack with a layer of HfO₂, less this stack's.", "check_against_measurements": "This method missed its check: for six elements, differences between mean shifts were 0.32 V off, where 0.25 was allowed and predicting no change gives 0.44. That supports a large change's direction, and not its size. The other quantities are unchecked. Measured with Ti alone, in other stacks: about +0.25 V for 1 nm of its oxide (Maeng et al., Applied Physics Letters 96, 082905, 2010). No measured shift was compared for V.", "limits": "There is no silicon channel, gate metal or fixed charge, and the layer was put at the interface by hand. The potentials have no explicit long-range electrostatics. PET-MAD's energies favour large dipoles more than r²SCAN's do, so it probably exaggerates differences between layers. The slab's free faces can set its gap. The melt's height is fixed by an assumed volume for each oxide, which the added thickness mostly repeats.", "note": "This is one small glass. Its step scatters from glass to glass by 0.6 to 1.2 V, depending on the layer, so only the mean of many is a prediction. A state's shares are as the DFT code divides it among the atoms, and another division would give other shares.", "zero_of_the_shifts": "The blank only adds HfO₂ to HfO₂, which should shift nothing, yet its vacuum step lies 0.26 ± 0.05 V from that of the stack with no layer, for an unknown cause. So the zero of these shifts is unsure by about that much, and those from the blank were mostly more negative than the measured ones. This layer's mean shift is negative from the blank and positive from the stack with no layer, so the calculation doesn't show which way it moves a threshold.", "threshold_shift_of_all_cells_V": {"mean": -0.222, "standard_error": 0.061, "cells": 125, "mean_from_the_stack_with_no_layer": 0.061}, "r2SCAN": {"vacuum_step_hafnia_less_silica_eV": -1.723, "slab_gap_eV": 2.494, "highest_filled_state_shares": {"O": 0.94, "Si": 0.01, "Hf": 0.01, "V": 0.02, "Ti": 0.02}, "lowest_empty_state_shares": {"O": 0.26, "Si": 0.0, "Hf": 0.03, "V": 0.7, "Ti": 0.01}, "threshold_shift_V": 0.105, "largest_force_left_eV_per_angstrom": 0.335, "dopants": {"Ti": {"effective_coordination_number": 4.93, "oxygen_bond_angstrom": 1.915, "share_of_its_oxygens_on_Si": 0.09, "share_of_its_oxygens_on_Hf": 0.82}, "V": {"effective_coordination_number": 3.73, "oxygen_bond_angstrom": 1.713, "share_of_its_oxygens_on_Si": 0.26, "share_of_its_oxygens_on_Hf": 0.48}}, "Si_O_Si_bridges": 43, "oxygens_on_one_Si": 10, "O_O_bonds": 0}, "structure_from_the_learned_potentials": {"cell_angstrom": [10.5, 10.5, 30.0], "elements": "O O O O O O Si Si O Si Si O Si Si O O O Si O O O O O Si O Si O O O O O O Si O O Si Si Si O Si O O O O Si O O O Si O O Si Si Si O Si O O O Si O Si O O O Si O O O Si O O O Hf O Hf O O Hf O O O O O Hf Hf O O O O O O Hf O Hf O O O O Hf O O O O O O Hf Hf Hf Hf O O Hf O O O Hf Hf O O O Hf O O O Hf Hf Hf O Hf O O O Hf Hf O O Hf O O O O O Hf O O O O V O V O O V O O O V O V Ti O O O O Ti V O O O O", "tags": "010010110101110000001111100001100101110110010101000011100010001111111111211221122212122212112112111122211112121122222122212122222121121112112111111111111111111111111111111", "positions_angstrom": [[6.141, 8.973, 7.509], [8.731, 6.844, 16.184], [9.391, 1.949, 9.269], [10.166, 5.298, 6.463], [3.264, 8.767, 11.55], [6.963, 2.756, 8.622], [8.358, 3.215, 9.42], [9.995, 9.1, 13.413], [1.742, 6.793, 5.691], [4.661, 8.79, 10.67], [8.683, 5.002, 7.069], [8.424, 0.318, 11.305], [9.238, 3.852, 12.361], [5.314, 0.414, 14.266], [5.403, 3.307, 6.664], [3.148, 7.397, 7.868], [1.824, 9.548, 8.192], [3.17, 6.574, 6.463], [3.683, 3.306, 8.642], [4.172, 9.455, 9.258], [6.038, 9.383, 11.369], [9.961, 2.675, 13.172], [1.147, 7.832, 10.041], [3.237, 3.589, 10.194], [5.005, 7.263, 10.329], [0.199, 6.823, 6.214], [8.494, 9.266, 6.785], [4.538, 7.1, 5.735], [6.724, 8.22, 5.214], [3.351, 2.367, 11.252], [2.101, 4.14, 12.768], [7.877, 6.436, 6.848], [0.592, 8.653, 8.779], [1.743, 4.275, 10.208], [10.077, 9.801, 9.263], [8.992, 0.415, 9.767], [1.818, 8.014, 11.51], [7.38, 9.9, 12.217], [7.638, 0.006, 9.023], [10.096, 7.747, 16.242], [6.67, 5.661, 17.552], [3.407, 5.007, 6.715], [8.854, 4.558, 8.643], [10.265, 4.991, 11.834], [5.357, 8.448, 6.152], [5.379, 5.488, 13.128], [4.016, 9.436, 6.494], [4.292, 0.827, 13.098], [8.147, 7.855, 6.003], [7.968, 3.675, 6.384], [6.979, 1.038, 6.676], [7.304, 10.127, 7.497], [3.257, 2.067, 12.884], [5.325, 5.731, 10.104], [6.747, 0.107, 13.541], [4.506, 4.257, 7.63], [0.11, 7.644, 7.615], [5.345, 5.358, 8.544], [8.487, 8.812, 12.812], [3.329, 9.028, 7.943], [9.567, 7.525, 5.235], [6.842, 2.643, 7.012], [8.393, 3.377, 11.036], [10.333, 8.187, 14.719], [4.628, 9.632, 15.034], [0.353, 1.563, 13.96], [4.173, 4.796, 10.769], [3.497, 7.231, 14.015], [6.728, 5.34, 10.768], [1.351, 4.977, 11.626], [0.705, 8.777, 12.386], [1.794, 1.467, 13.246], [10.297, 3.606, 24.784], [1.489, 2.097, 17.234], [6.891, 7.808, 20.403], [10.295, 10.297, 23.259], [5.045, 9.178, 22.972], [6.841, 5.348, 21.171], [3.247, 3.984, 19.53], [5.045, 6.456, 22.772], [5.046, 3.927, 22.962], [6.793, 3.607, 24.782], [6.028, 7.349, 15.501], [8.545, 9.182, 22.966], [4.934, 1.218, 20.673], [6.795, 5.045, 23.252], [10.298, 6.413, 24.724], [10.293, 1.163, 24.736], [8.608, 5.29, 19.173], [1.544, 9.177, 22.967], [10.126, 7.775, 20.297], [3.09, 0.088, 21.063], [1.544, 7.704, 24.356], [3.432, 7.83, 21.018], [3.495, 5.187, 13.813], [8.546, 3.932, 22.97], [3.254, 1.717, 16.465], [6.593, 2.505, 20.322], [4.521, 4.95, 15.558], [5.138, 6.419, 20.652], [5.053, 1.206, 22.775], [8.545, 6.459, 22.77], [3.292, 8.853, 24.786], [6.867, 0.123, 21.13], [3.25, 5.374, 21.091], [10.455, 0.024, 21.042], [6.899, 3.918, 18.788], [1.545, 2.458, 24.361], [8.505, 6.57, 20.695], [5.044, 7.706, 24.359], [1.607, 5.447, 19.129], [5.853, 3.165, 17.279], [10.297, 5.043, 23.253], [3.296, 6.41, 24.728], [1.55, 6.454, 22.77], [10.293, 8.854, 24.783], [3.295, 10.291, 23.258], [10.489, 9.475, 19.127], [6.794, 6.413, 24.727], [6.796, 8.855, 24.785], [8.546, 1.211, 22.775], [1.528, 1.402, 20.695], [1.547, 3.925, 22.966], [3.398, 7.651, 16.584], [3.296, 3.604, 24.783], [3.296, 5.043, 23.253], [8.544, 7.709, 24.354], [5.047, 2.459, 24.357], [3.298, 1.162, 24.727], [8.459, 1.467, 20.58], [1.541, 1.204, 22.778], [4.175, 1.838, 18.843], [8.56, 10.316, 19.307], [6.795, 10.297, 23.26], [10.234, 4.033, 19.492], [0.301, 3.988, 17.281], [3.744, 9.972, 17.845], [8.546, 2.459, 24.361], [3.341, 2.628, 21.02], [10.189, 2.6, 20.951], [6.8, 1.164, 24.735], [10.358, 5.36, 21.122], [1.844, 5.074, 15.298], [1.529, 6.8, 20.632], [5.478, 1.403, 15.564], [5.09, 4.778, 19.424], [1.84, 8.446, 19.273], [0.518, 1.846, 15.554], [1.505, 5.18, 16.891], [2.002, 6.451, 11.95], [6.563, 4.527, 12.379], [0.696, 6.735, 16.914], [7.172, 8.354, 17.868], [4.676, 0.79, 17.43], [6.187, 0.315, 18.08], [1.484, 2.895, 19.241], [2.923, 3.991, 17.386], [4.322, 7.925, 15.311], [10.077, 0.152, 13.823], [3.644, 8.725, 19.473], [6.888, 9.464, 19.37], [8.684, 2.764, 18.924], [1.1, 0.6, 18.632], [6.015, 3.037, 12.323], [10.009, 8.96, 17.282], [4.51, 3.254, 16.0], [7.118, 7.036, 16.784], [3.834, 3.096, 14.068], [5.041, 9.722, 19.951], [4.554, 7.453, 18.889], [8.116, 4.577, 13.277]]}, "structure_after_r2SCAN": {"cell_angstrom": [10.5, 10.5, 30.0], "elements": "O O O O O O Si Si O Si Si O Si Si O O O Si O O O O O Si O Si O O O O O O Si O O Si Si Si O Si O O O O Si O O O Si O O Si Si Si O Si O O O Si O Si O O O Si O O O Si O O O Hf O Hf O O Hf O O O O O Hf Hf O O O O O O Hf O Hf O O O O Hf O O O O O O Hf Hf Hf Hf O O Hf O O O Hf Hf O O O Hf O O O Hf Hf Hf O Hf O O O Hf Hf O O Hf O O O O O Hf O O O O V O V O O V O O O V O V Ti O O O O Ti V O O O O", "tags": "010010110101110000001111100001100101110110010101000011100010001111111111211221122212122212112112111122211112121122222122212122222121121112112111111111111111111111111111111", "positions_angstrom": [[6.141, 8.973, 7.509], [8.714, 6.955, 16.484], [9.391, 1.949, 9.269], [10.166, 5.298, 6.463], [3.224, 8.74, 11.538], [6.963, 2.756, 8.622], [8.354, 3.21, 9.407], [9.901, 9.088, 13.35], [1.742, 6.793, 5.691], [4.634, 8.81, 10.677], [8.683, 5.002, 7.069], [8.408, 0.36, 11.283], [9.173, 3.868, 12.328], [5.289, 0.423, 14.212], [5.403, 3.307, 6.664], [3.148, 7.397, 7.868], [1.824, 9.548, 8.192], [3.17, 6.574, 6.463], [3.683, 3.306, 8.642], [4.172, 9.455, 9.258], [5.978, 9.453, 11.382], [9.919, 2.695, 13.11], [1.143, 7.803, 10.027], [3.209, 3.599, 10.169], [5.014, 7.293, 10.337], [0.199, 6.823, 6.214], [8.494, 9.266, 6.785], [4.538, 7.1, 5.735], [6.724, 8.22, 5.214], [3.332, 2.408, 11.25], [2.049, 4.085, 12.668], [7.877, 6.436, 6.848], [0.592, 8.653, 8.779], [1.694, 4.25, 10.122], [10.077, 9.801, 9.263], [8.994, 0.418, 9.758], [1.787, 7.976, 11.505], [7.336, 9.984, 12.191], [7.638, 0.006, 9.023], [10.044, 7.875, 16.26], [6.446, 6.03, 17.692], [3.407, 5.007, 6.715], [8.854, 4.558, 8.643], [10.205, 4.995, 11.769], [5.357, 8.448, 6.152], [5.315, 5.66, 13.026], [4.016, 9.436, 6.494], [4.242, 1.004, 13.154], [8.147, 7.855, 6.003], [7.968, 3.675, 6.384], [6.979, 1.038, 6.676], [7.304, 10.127, 7.497], [3.208, 2.243, 12.911], [5.292, 5.758, 10.093], [6.752, 0.298, 13.474], [4.506, 4.257, 7.63], [0.11, 7.644, 7.615], [5.345, 5.358, 8.544], [8.388, 8.836, 12.759], [3.329, 9.028, 7.943], [9.567, 7.525, 5.235], [6.842, 2.643, 7.012], [8.33, 3.378, 11.018], [10.113, 8.236, 14.706], [4.773, 9.444, 14.628], [0.287, 1.571, 13.9], [4.1, 4.855, 10.747], [3.194, 7.342, 13.992], [6.698, 5.358, 10.75], [1.278, 4.92, 11.537], [0.627, 8.646, 12.383], [1.786, 1.567, 13.325], [10.15, 3.87, 24.721], [1.249, 2.142, 17.158], [6.763, 8.036, 20.241], [10.149, 10.56, 23.196], [4.899, 9.442, 22.909], [6.705, 5.608, 21.128], [3.105, 4.215, 19.484], [4.898, 6.72, 22.709], [4.9, 4.19, 22.899], [6.647, 3.871, 24.719], [6.2, 7.356, 15.319], [8.399, 9.446, 22.903], [4.849, 1.519, 20.541], [6.649, 5.309, 23.19], [10.151, 6.676, 24.661], [10.147, 1.427, 24.673], [8.464, 5.462, 19.118], [1.398, 9.44, 22.904], [9.95, 7.983, 20.242], [2.934, 0.266, 20.949], [1.398, 7.968, 24.293], [3.259, 8.108, 21.224], [3.379, 5.388, 13.555], [8.4, 4.195, 22.907], [3.071, 2.31, 16.494], [6.514, 2.823, 20.332], [4.376, 5.446, 15.381], [5.012, 6.64, 20.589], [4.907, 1.469, 22.712], [8.399, 6.723, 22.707], [3.146, 9.116, 24.723], [6.729, 0.388, 21.071], [3.104, 5.648, 21.018], [10.29, 0.27, 21.005], [6.766, 4.143, 18.699], [1.399, 2.721, 24.298], [8.338, 6.777, 20.624], [4.898, 7.97, 24.296], [1.344, 5.612, 19.157], [5.734, 3.479, 17.071], [10.151, 5.307, 23.19], [3.15, 6.674, 24.665], [1.403, 6.718, 22.707], [10.147, 9.118, 24.72], [3.149, 10.555, 23.195], [10.3, 9.677, 19.122], [6.648, 6.677, 24.664], [6.649, 9.119, 24.722], [8.4, 1.475, 22.712], [1.398, 1.649, 20.621], [1.401, 4.188, 22.903], [3.646, 7.91, 16.554], [3.15, 3.868, 24.72], [3.15, 5.306, 23.19], [8.398, 7.973, 24.292], [4.9, 2.723, 24.294], [3.152, 1.426, 24.664], [8.318, 1.699, 20.496], [1.395, 1.468, 22.715], [4.091, 2.315, 18.826], [8.419, 10.518, 19.239], [6.649, 10.561, 23.197], [10.12, 4.248, 19.376], [0.286, 4.094, 17.172], [3.816, 10.447, 17.51], [8.399, 2.722, 24.298], [3.144, 2.852, 21.013], [10.086, 2.841, 20.839], [6.653, 1.428, 24.672], [10.172, 5.586, 21.076], [1.735, 5.062, 15.108], [1.309, 6.964, 20.601], [5.342, 1.306, 15.6], [4.977, 4.961, 19.443], [1.688, 8.669, 19.347], [0.303, 1.786, 15.507], [1.467, 5.323, 16.695], [1.991, 6.378, 11.904], [6.52, 4.631, 12.382], [0.794, 6.937, 16.747], [6.849, 8.767, 17.658], [4.725, 1.24, 17.332], [6.119, 0.878, 18.33], [1.403, 3.074, 19.092], [3.0, 4.723, 17.367], [4.381, 7.824, 15.157], [10.07, 0.152, 13.649], [3.395, 9.0, 19.8], [6.699, 9.734, 19.248], [8.549, 2.955, 18.813], [0.98, 0.739, 18.624], [5.93, 3.16, 12.319], [9.992, 9.123, 17.256], [4.294, 3.777, 15.96], [7.028, 7.284, 16.786], [3.84, 3.334, 14.05], [4.885, 10.009, 19.88], [4.264, 7.76, 19.022], [8.085, 4.616, 13.264]]}, "run_times": ["melt and quench of 2 cells with the learned potential PET-MAD, 64 runs (171 atoms): 2,806 to 5,474 s each on 4 vCPUs (AMD EPYC, Intel Xeon).", "r²SCAN relaxation, 127 runs (171 atoms): 115 to 875 s each on 16 vCPUs (AMD EPYC, Intel Xeon).", "HSE06 single point, 4 runs (171 atoms): 516 to 1,240 s each on 16 vCPUs (AMD EPYC, Intel Xeon)."]}